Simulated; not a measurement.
{"formula": "Gd2Ti2O5Te2", "space_group": "I4/mmm", "property": "magnetic ordering temperature, exchange couplings and magnons", "method": {"name": "r²SCAN linear response, with a classical Monte Carlo", "program": "The DFT code and UppASD 6.0.2"}, "notes": ["These values belong to the calculated collinear order, which may well not be the real one, and another order would have others.", "The spins are turned slightly, with all the electrons free to relax, and the energy is mapped on E = −Σ J e·e over pairs of unit vectors, so a positive J favours parallel spins.", "The model leaves out anisotropy, which can hold a collinear order against a small gain.", "The Curie–Weiss temperature is much rougher than an ordering temperature, and can have the wrong sign where couplings compete.", "A coupling's neighbours are the number of such pairs that an atom of its first site has, on average.", "The values leave out spin–orbit coupling.", "The remaining notes are on the crystal's structure and ground state.", "Without a U, r²SCAN+rVV10 can turn an insulating oxide or halide with moments into a metal."], "caution": "Some of these results are doubtful; see the notes after them.", "values": {"neel_temperature_K": null, "mean_field_temperature_K": null, "curie_weiss_temperature_K": -15, "model_keeps_the_order": false, "magnon_bandwidth_meV": null, "mean_spins_with_what_they_induce_μB": {"Gd": 7.0}, "chief_couplings": [{"pair": "Gd–Gd", "distance_Å": 3.85, "neighbours": 4, "spins": "half opposed", "J_meV": -0.42}, {"pair": "Gd–Gd", "distance_Å": 5.45, "neighbours": 4, "spins": "opposed", "J_meV": -0.37}, {"pair": "Gd–Gd", "distance_Å": 6.57, "neighbours": 4, "spins": "half opposed", "J_meV": -0.02}, {"pair": "Gd–Gd", "distance_Å": 7.71, "neighbours": 4, "spins": "parallel", "J_meV": -0.07}, {"pair": "Gd–Gd", "distance_Å": 10.13, "neighbours": 4, "spins": "half opposed", "J_meV": -0.04}]}, "structure": {"cell": {"a": 3.854, "c": 26.71}, "sites": [["Gd", "4e", 0, 0, 0.362], ["Ti", "4e", 0, 0, 0.0672], ["O", "2a", 0, 0, 0], ["O", "8g", 0, 0.5, 0.0832], ["Te", "4e", 0, 0, 0.1938]], "relaxed_in": "r²SCAN+rVV10", "starting_structure": "a calculated one, made by putting other elements into a structure from the Materials Project or the Crystallography Open Database and relaxing it with the learned potential PET-OMat"}, "ground_state": {"method": "r²SCAN+rVV10", "program": "dft", "energy_above_hull_meV_per_atom": 49, "magnetic_order": "antiferromagnetic", "kind_of_order_is_decided_in_this_method": false}, "notes_on_the_results": {"notes": ["An oxide or a halide without a gap is often a false metal, whose couplings can be far from the real crystal's.", "In this calculation it is a metal.", "All of one atom's couplings add up to: Gd +1.08 meV. In such a sum each counts as positive where it favours this order. The model fades them out between 12 and 24 Å, and each sum is of the faded ones, though the chief couplings are given whole. In the model, parallel spins lie 2.4 meV per spin above this order, with the structure held.", "Cooled in UppASD, the model ends in a spiral or canted state, 0.05 meV per spin below this order. That gain is 8.8% of the cooled state's energy. In that state the Gd–Gd pairs at 3.85 Å that are parallel in this order have a mean cosine of −1.00, and the Gd–Gd pairs at 3.85 Å that are opposed in this order have a mean cosine of +0.71.", "In a classical Monte Carlo (UppASD) the cooled state orders at 1.5 K, against 4.7 K in mean field. Since that state isn't the collinear order that was calculated, neither of its temperatures is given as a value. Couplings from small turns may not hold so far from the calculated order, so they suggest only that turning some spins would lower it. In one direction its order has next to no stiffness, since its layers or chains are hardly coupled or since couplings cancel, and a lone layer or chain of such spins never quite orders. So the Monte Carlo's figure is only an estimate: the temperature at which the order spreads across the finite sample that was simulated, or across one of its layers. Whether and where the real crystal orders would depend on its anisotropy and on quantum fluctuations, which are left out.", "The response is on a k-mesh of 225 points, with a smearing of 0.1 eV.", "A metal's distant couplings converge slowly. In our test on 142 metals of up to 16 atoms, by the force theorem, a k-mesh 1.5 times as fine, with the couplings faded out by 36 Å, changed the mean-field temperature by a median 1%. It changed those stiffnesses and magnon speeds that we would give as values by a median 3%, and one in ten by over 14%, and it reversed the order's stability against small turns in 9 of the metals.", "The remaining notes are on the crystal's structure and ground state.", "The magnetic order is undecided, since the lowest states are too close to rank with confidence.", "r²SCAN+rVV10 can choose the wrong magnetic order in a metal."]}, "run_times": {"this_property": ["r²SCAN single point (22 atoms, 49 k-points, spin-polarised, light settings): 6 s on 16 vCPUs (AMD EPYC).", "r²SCAN single point with exchange couplings (22 atoms, 225 k-points, spin-polarised): 20 min on 60 vCPUs (Intel Xeon).", "UppASD, classical Heisenberg Monte Carlo temperature scan with the model's ground state (4 spins and 1,188 couplings per cell, supercells of some thousands of spins): 5.9 min on 2 vCPUs (Intel Xeon).", "Together these used 20 vCPU-hours."]}}